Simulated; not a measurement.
{"step": "Si–H–Si → Si–Si + H on a nearby anion, in a cell of charge +1", "site": "one of the stack's own Si–Si bonds", "place": "0.7 Å into the Si₀.₅Ge₀.₅ from interface 2, relaxed Si₀.₅Ge₀.₅(001) under SiO₂", "stack": "SiO₂ on relaxed Si₀.₅Ge₀.₅(001)", "series": ["the reactions of one bond (at Si2–Si7, one of the stack's own Si–Si bonds) in a stack of SiO₂ on relaxed Si₀.₅Ge₀.₅(001), by the reagent"], "model": "The clean cell has 212 atoms and is 11.1 × 11.1 Å in the plane. It repeats 18 Å of Si₀.₅Ge₀.₅ and 12 Å of amorphous SiO₂, with no vacuum. In the plane the Si₀.₅Ge₀.₅ has r²SCAN's lattice constant (a = 5.550 Å). The alloy is ordered, but its atoms that bond to the film's anions are all Si, and those that bear H are Ge. Its band edges are those of a 16-atom cell, which in r²SCAN lay within 0.06 eV (about 10% of the gap) of the mean of six random 64-atom ones. The film is one small, fully bonded network of about 2.2 g/cm³, which stands in for the glass. The channel's atoms with one, two and three bonds to O number 5, 2 and 1 at interface 1, and 4, 3 and 2 at interface 2. The cell is one of 48 networks that were annealed by switching bonds under a model of springs, with four H atoms on chosen sorts of site. The learned potential PET-MAD relaxed the lowest, and r²SCAN chose among eight for a low energy, a clean gap, a small field in the channel and a usual density. The cell was aged until 47 anneals and pushes with PET-MAD proposed nothing that r²SCAN put 0.01 eV lower. r²SCAN then relaxed its atoms and its period. A real interface has many local structures, and this is only one.", "method": "Plane-wave PAW DFT in our DFT code, with waves that fade out about a cutoff of 510 eV and end at 561, the one k-point (¼, ¼, ¼) and 0.01 eV of Gaussian smearing. A model of springs sketched routes for this step, with its possible partners and the sides from which they meet. A learned potential followed those, and proposed 4 routes. The meta-GGA r²SCAN took a single point at each one's top, and relaxed the ends of each, with all atoms free in a fixed lattice. It ran a climbing-image nudged elastic band of five inner images on 1 of them. The screened hybrid HSE06 then relaxed that route's ends and band again. The values in the double range-separated hybrid HISS are single points on HSE06's structures. A charge's periodic images are removed by this study's own solution of Komsa and Pasquarello's model for layered dielectrics. A band edge is the bulk's in the same functional, lined up by the potential in its layer. Every functional's start, top and end were solved with a search for lower electronic states. This is one step at one site of one model, and another mechanism can be lower. The energies have no vibrations, tunnelling or temperature.", "known_errors": "Against 10 measured activation energies of H₂'s reaction with dangling bonds and of the H's loss, with zero-point terms, HSE06 was 0.35 eV off on average (16% of their size). That missed our marks, but beat predicting no change between like cases. The others' mean misses were: HISS 0.36 eV (17%), r²SCAN 0.39 eV (18%). At the Si and Ge of a channel, its barriers counted from H₂ in the gas were on average 0.33 eV too low (21%), and its energies to free an H atom 0.48 eV too high (18%). Some of the measured barriers count from H₂ dissolved in the oxide, which could move that first error by 0.1 eV (6%) either way. Those are all in Si, SiGe, SiC or SiO₂, and no other material's, passivant's or step's energy was checked. In 162 cases drawn at random, a wider search from another seed found a top over 0.1 eV lower in r²SCAN for 11, by up to 1.05 eV (65% of its barrier). In 124 cases, VASP's r²SCAN barrier on the same structures differed by 0.01 eV on average (0.9%).", "notes": ["In r²SCAN another route's end, with the products placed otherwise, lies 0.10 eV under this one's, so the barrier from there is that much higher."], "conventions": "The reaction energy is the end's less the start's. Each is this route's own local minimum, with the reactants or the products side by side, and their lowest form can lie well under it. Atoms keep their numbers in the clean stack, but for added ones and the site's own H, which follow those, and z runs across the layers. Each near atom is given in one periodic image, so a bond may cross the cell's edge. An IAO charge is an atom's charge in our DFT code's intrinsic atomic orbitals. This thin cell's gap is wider than the bulk's, so it can hold a carrier on atoms that it would leave in a thick layer.", "bonds_in_HSE06": {"broken": ["Si2–H213", "Si7–H213"], "formed": ["Si2–Si7", "O157–H213"]}, "barrier_eV": {"HSE06": 1.83, "HISS": 2.08, "r²SCAN": 1.86}, "reverse_barrier_eV": {"HSE06": 1.42, "HISS": 1.61, "r²SCAN": 1.31}, "reaction_energy_eV": {"HSE06": 0.41, "HISS": 0.47, "r²SCAN": 0.56}, "agreement_of_the_functionals": {"spread_of_the_barrier": "0.25 eV, or 14% of HSE06's barrier", "all_give_the_reaction_energy_one_sign": true}, "paths": {"HSE06": {"distance_along_it_angstrom": [0.0, 1.09, 2.31, 2.81, 3.95, 5.29, 6.45], "uncorrected_energy_eV": [0.0, 0.7, 0.66, 0.72, 1.83, 0.67, 0.38], "lengths_angstrom": {"Si2–Si7": [3.28, 2.92, 2.43, 2.44, 2.45, 2.46, 2.44], "Si2–H213": [1.66, 1.82, 2.8, 2.86, 3.03, 3.18, 4.05], "Si7–H213": [1.65, 1.58, 1.56, 1.54, 1.89, 2.97, 3.9], "O157–H213": [3.63, 3.04, 3.01, 2.57, 1.34, 0.98, 0.99]}}, "r²SCAN": {"distance_along_it_angstrom": [0.0, 1.08, 2.2, 2.62, 3.87, 5.23, 6.33], "uncorrected_energy_eV": [0.0, 0.67, 0.7, 0.71, 1.86, 0.78, 0.52], "lengths_angstrom": {"Si2–Si7": [3.29, 2.93, 2.44, 2.44, 2.46, 2.47, 2.45], "Si2–H213": [1.66, 1.79, 2.7, 2.87, 3.03, 3.22, 4.05], "Si7–H213": [1.65, 1.59, 1.56, 1.55, 1.92, 3.04, 3.9], "O157–H213": [3.61, 3.02, 2.93, 2.66, 1.32, 0.98, 1.0]}}}, "hydrogen's_vibrations_in_r²SCAN": {"moving_atoms_with_all_others_held": ["H213"], "harmonic_modes_per_cm": {"start": [596, 820, 1692], "top": ["1196i", 761, 1094], "end": [540, 1123, 2925]}, "zero_point_energy_to_add_eV": {"barrier": {"H": -0.078, "D": -0.055}, "reverse_barrier": {"H": -0.169, "D": -0.12}, "reaction_energy": {"H": 0.092, "D": 0.065}}}, "rates": {"about": "Estimates as (kT/h) exp(−barrier/kT), with any zero-point term above, and with no entropy or tunnelling. They are for atoms that already lie as at that end, so the supply of a reactant isn't in them. A barrier under 0.15 eV has none, nor has a path with no top between its ends, or an end that is held or that lies over a dip. The isotope ratio is from the harmonic partition functions of the modes above. An error of 0.1 eV is a factor of 18 at 125 °C, and of 6 at 400 °C.", "forward at 125 °C": {"log10_per_second": {"HSE06": -9.3, "HISS": -12.4, "r²SCAN": -9.6}, "spread_in_decades": 3.1, "rate_over_that_with_D_for_every_moving_H": 2.1}, "forward at 400 °C": {"log10_per_second": {"HSE06": 0.0, "HISS": -1.8, "r²SCAN": -0.2}, "spread_in_decades": 1.8, "rate_over_that_with_D_for_every_moving_H": 1.7}, "reverse at 125 °C": {"log10_per_second": {"HSE06": -2.9, "HISS": -5.3, "r²SCAN": -1.5}, "spread_in_decades": 3.8, "rate_over_that_with_D_for_every_moving_H": 4.4}, "reverse at 400 °C": {"log10_per_second": {"HSE06": 3.8, "HISS": 2.4, "r²SCAN": 4.6}, "spread_in_decades": 2.2, "rate_over_that_with_D_for_every_moving_H": 2.5}}, "electrons_in_HSE06": {"gap of Si₀.₅Ge₀.₅, eV": 0.93, "start": {"iao_charges": {"H213": -0.18, "Si2": 0.81, "Si7": 0.77, "O157": -0.91}, "localised orbitals over the valence edge of Si₀.₅Ge₀.₅": [{"eV": 0.9, "spin": "both", "filling": 0.0, "largest_shares": {"Si2": 0.11, "Si7": 0.1, "H213": 0.08, "Si15": 0.05}}]}, "top": {"iao_charges": {"H213": 0.23, "Si2": 0.57, "Si7": 0.47, "O157": -0.81}, "localised orbitals over the valence edge of Si₀.₅Ge₀.₅": [{"eV": 0.85, "spin": "both", "filling": 0.0, "largest_shares": {"Si7": 0.08, "H213": 0.08, "Si16": 0.07, "Si2": 0.05}}]}, "end": {"iao_charges": {"H213": 0.4, "Si2": 0.57, "Si7": 0.47, "O157": -0.74}}}, "ends_in_HSE06": {"start": [{"atom": "H213", "bonds_angstrom": {"Si7": 1.649, "Si2": 1.656}, "bond_angles_degrees": [165.7]}, {"atom": "Si2", "bonds_angstrom": {"O168": 1.62, "H213": 1.656, "Si12": 2.362, "Ge13": 2.387}, "bond_angles_degrees": [95.0, 95.3, 101.6, 117.5, 118.5, 119.2]}, {"atom": "Si7", "bonds_angstrom": {"O180": 1.64, "H213": 1.649, "Si16": 2.28, "Si15": 2.346}, "bond_angles_degrees": [89.7, 99.7, 106.5, 109.0, 113.1, 131.8]}, {"atom": "O157", "bonds_angstrom": {"Si126": 1.63, "Si6": 1.65}, "bond_angles_degrees": [120.9]}], "end": [{"atom": "H213", "bonds_angstrom": {"O157": 0.991}}, {"atom": "Si2", "bonds_angstrom": {"O168": 1.656, "Si12": 2.384, "Ge13": 2.404, "Si7": 2.445}, "bond_angles_degrees": [99.7, 110.2, 110.3, 110.4, 111.0, 114.3]}, {"atom": "Si7", "bonds_angstrom": {"O180": 1.699, "Si16": 2.323, "Si15": 2.348, "Si2": 2.445}, "bond_angles_degrees": [100.6, 104.4, 106.7, 108.2, 111.6, 125.0]}, {"atom": "O157", "bonds_angstrom": {"H213": 0.991, "Si126": 1.738, "Si6": 1.805}, "bond_angles_degrees": [116.1, 118.6, 124.9]}]}, "near_atoms_in_HSE06_angstrom": {"start": {"H213": [-2.12, 0.9, 0.01], "O157": [0.82, -0.96, -1.02], "Si16": [0.64, 0.83, 1.57], "Si7": [-0.71, 1.75, -0.01], "Si6": [1.89, -0.36, 0.09], "O180": [-0.22, 1.43, -1.54], "Si126": [0.23, -0.01, -2.21], "Si21": [-0.77, -0.61, 2.7], "O163": [2.75, 0.76, -0.71], "Ge13": [-2.03, -1.93, 1.08], "Si2": [-3.29, -0.27, -0.08], "O161": [-1.1, -0.66, -2.83], "H112": [-0.29, -3.11, -1.56], "O148": [1.34, 0.09, -3.37], "O168": [-3.45, -0.44, -1.69], "Ge5": [-1.02, -3.66, -0.34], "Si15": [-1.83, 3.6, 0.91], "Si138": [-2.64, -0.26, -3.1], "Si131": [2.85, -0.4, -3.74], "O175": [3.06, -1.91, -3.14], "Ge20": [-3.44, 2.38, 2.37], "O111": [-2.32, 4.38, -0.43], "Si12": [-4.93, 0.96, 1.08]}, "top, those over 0.1 Å from the start": {"H213": [0.0, 0.0, 0.0], "O157": [0.64, -0.76, -0.89], "Si7": [-1.12, 1.52, -0.13], "Si6": [1.96, -0.32, 0.15], "O180": [-0.35, 1.51, -1.63], "Si126": [0.17, 0.1, -2.27], "Si2": [-3.02, -0.03, -0.14], "O161": [-1.07, -0.64, -2.94], "O111": [-2.22, 4.34, -0.41], "Si12": [-4.84, 0.96, 1.05]}, "end, those over 0.1 Å from the start": {"H213": [0.44, -1.91, -1.11], "Si16": [0.49, 0.86, 1.52], "Si7": [-1.08, 1.52, -0.06], "Si126": [0.2, 0.08, -2.34], "O163": [2.65, 0.71, -0.81], "Si2": [-2.99, 0.0, -0.11], "O161": [-1.06, -0.67, -2.95], "O168": [-3.33, -0.44, -1.67], "Ge5": [-1.07, -3.66, -0.22], "Si12": [-4.83, 0.95, 1.06]}}, "run_times": ["r²SCAN relaxation in our DFT code (212 atoms): 49 s on 16 vCPUs (AMD EPYC).", "r²SCAN single point with a search for lower states in our DFT code, 4 runs (212 to 213 atoms): 138 to 220 s each on 16 vCPUs (AMD EPYC, Intel Xeon 6975P-C).", "sketches of the reaction's routes from a model of springs: 6 s on 2 vCPUs (AMD EPYC).", "searches for saddles and their ends with a learned potential, and not DFT (213 atoms): 28 s on one shared H100.", "r²SCAN single point in our DFT code, 4 runs (213 atoms): 44 to 103 s each on 16 vCPUs (AMD EPYC, AMD EPYC 9755, Intel Xeon).", "r²SCAN relaxation of a reaction's end in our DFT code, 8 runs (213 atoms): 65 to 199 s each on 16 vCPUs (AMD EPYC, Intel Xeon).", "r²SCAN elastic band in our DFT code (213 atoms): 1,320 s on 16 vCPUs (Intel Xeon).", "HSE06 relaxation in our DFT code (212 atoms): 384 s on 16 vCPUs (AMD EPYC).", "HSE06 single point with a search for lower states in our DFT code (212 atoms): 36 s on one H100.", "HSE06 relaxation of a reaction's end in our DFT code, 2 runs (213 atoms): 224 to 384 s each on 16 vCPUs (AMD EPYC, Intel Xeon 6975P-C).", "HSE06 elastic band in our DFT code (213 atoms): 2,782 s on 32 vCPUs (AMD EPYC).", "HSE06 single point with a search for lower states in our DFT code, 3 runs (213 atoms): 603 to 956 s each on 32 vCPUs (AMD EPYC, Intel Xeon).", "HISS single point with a search for lower states in our DFT code, 3 runs (213 atoms): 570 to 1,673 s each on 32 vCPUs (AMD EPYC, Intel Xeon).", "HISS single point with a search for lower states in our DFT code (212 atoms): 56 s on one H200.", "r²SCAN displacements of hydrogen in our DFT code, 3 runs (213 atoms): 207 to 501 s each on 16 vCPUs (AMD EPYC, Intel Xeon, Intel Xeon 6975P-C)."]}